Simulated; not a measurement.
{"formula": "Rb3NpO4", "space_group": "P2/c", "property": "orbital make-up of the electronic states", "method": {"name": "r²SCAN+U (U = 1 eV on Np), with Löwdin's projections of the states", "program": "dft", "known_error": "We haven't tested it with a U on an f shell, and without a U another choice of orbitals often changes a share by 10 to 60% of itself, and typically moves a centre by 0.1 eV, or by 0.3 for an early metal's d and 0.7 for a metal's p."}, "notes": ["The DFT code projects the states on free atoms' orbitals, made orthogonal by Löwdin's method, and our own script averages over energy, so counts and shares are approximate.", "A shell's centre is the mean energy of the middle 80% of its filled states, over all its element's atoms, and its marks are the means around their 10% and 90% points. Its count includes its share of the bonds, so a formally empty shell has one too.", "What a shell has below the lowest energy that is counted, as in the 2s bands of N, O and F, is left out, so its count can be short.", "Energies are from the valence-band top, and states are counted down to −12 eV, or −17 for Rb 4p. A shell may have gaps between its marks, so its centre is a mean and needn't be a level. Weight in a distant band can pull a mark far out, and the centre too.", "The U lowers the filled states of the shell that it acts on and raises the empty ones, so these figures depend on its size.", "In reality the 5f states of Np are much changed by spin–orbit coupling and by correlation, which are left out, so their figures are only a rough guide.", "The shares of the highest filled and the lowest empty state are means over any states that are degenerate with them. Those within 0.3 eV can differ, since a flatter band nearby can outweigh that state.", "The rest of the states lies in shells that aren't named, such as most elements' outer s, or in no orbital, as between the atoms. Most metals' empty p shells aren't projected on, so their neighbours' counts and shares take in part of that weight.", "The d shell of Np is wide enough to take in part of the neighbours' states, so its weight in the filled states can be too high.", "These states are calculated without spin–orbit coupling, which would split Rb 4p.", "The remaining notes are on the crystal's structure and ground state.", "The ground state's moments on neptunium are the spins alone, without the orbital moments that spin–orbit coupling brings. The real moments on neptunium, and their order, may be quite different, or they may vanish.", "r²SCAN+U can choose the wrong magnetic order, or give one to a crystal that really has none."], "caution": "The crystal's structure or ground state is in some doubt; see the notes after the results.", "values": {"filled_shells": {"Rb 4p": {"electrons_per_atom": 5.9, "centre_eV": -11.2, "lower_mark_eV": -12.2, "upper_mark_eV": -10.5}, "Np 6d": {"electrons_per_atom": 1.6, "centre_eV": -3.44, "lower_mark_eV": -4.8, "upper_mark_eV": -2.4}, "Np 5f": {"electrons_per_atom": 3.6, "centre_eV": -1.55, "lower_mark_eV": -2.9, "upper_mark_eV": -0.2}, "O 2p": {"electrons_per_atom": 4.9, "centre_eV": -2.6, "lower_mark_eV": -3.8, "upper_mark_eV": -1.5}}, "shares_within_0.3_eV_of_the_valence_band_top_percent": {"Np 5f": 70, "O 2p": 27, "Np 6d": 1, "the rest": 3}, "shares_within_0.3_eV_of_the_conduction_band_bottom_percent": {"Np 5f": 82, "O 2p": 9, "Np 6d": 1, "the rest": 7}, "shares_of_the_highest_filled_state_percent": {"Np 5f": 63, "O 2p": 33, "the rest": 4}, "shares_of_the_lowest_empty_state_percent": {"Np 5f": 76, "O 2p": 11, "Np 6d": 1, "the rest": 12}, "other_spins_edge_below_the_valence_band_top_eV": 1.24, "other_spins_edge_above_the_conduction_band_bottom_eV": 0.56, "top_and_bottom_have_opposite_spins": false}, "structure": {"cell": {"a": 6.871, "b": 7.746, "c": 6.376, "beta": 108.98}, "sites": [["Rb", "2e", 0, 0.1169, 0.25], ["Rb", "2e", 0, 0.6383, 0.25], ["Rb", "2f", 0.5, 0.3881, 0.25], ["Np", "2f", 0.5, 0.8924, 0.25], ["O", "4g", 0.3016, 0.2939, 0.5741], ["O", "4g", 0.3265, 0.084, 0.0172]], "relaxed_in": "r²SCAN+U (U = 1 eV on Np)", "starting_structure": "a calculated one from the Alexandria database"}, "ground_state": {"method": "r²SCAN+U", "program": "dft", "energy_above_hull_meV_per_atom": 0, "magnetic_order": "ferromagnetic", "kind_of_order_is_decided_in_this_method": false}, "notes_on_the_results": {"notes": ["The highest energy at which Rb 4p holds most of the states is −10.39 eV, and the next band begins 6.35 eV above that.", "The remaining notes are on the crystal's structure and ground state.", "The magnetic order is undecided, since the lowest states are too close to rank with confidence.", "The electrons with a U may settle in several states, and this is the lowest that a search found in this cell."]}, "run_times": {"this_property": ["r²SCAN+U single point with density of states (16 atoms, 4×4×4 k-mesh, 567-point k-mesh for the density of states, spin-polarised): 2.9 min on 16 vCPUs (Intel Xeon)."]}}